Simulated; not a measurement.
{"formula": "AgAuZn2", "space_group": "Fm-3m", "property": "optical response and colour of a metal", "method": {"name": "r²SCAN", "program": "dft", "known_error": "In our tests on 21 metals, its reflectance near 633 nm missed the measured one by 4 percentage points in the median, but by 19 to 28 in copper, TiN and AuAl₂, and in an earlier test by 38 in VN."}, "notes": ["The spectrum is that of independent particles, without local fields or spin–orbit coupling. The free electrons' damping isn't calculated, but taken as 0.1 eV. The transitions between bands are smeared by 0.1 eV, and their lifetimes, which would smooth peaks and dips, are left out.", "A reflectance is a flat surface's at normal incidence, and the colour is that of its mirror reflection in daylight. They and ε are means over polarisations. The film is free-standing and has that mean ε, and the sunlight is AM1.5G. The sphere is far smaller than the wavelength, and a value for a range is a mean over photon energy. The dip is the lowest clear local minimum from 390 to 750 nm, and its place is only rough.", "r²SCAN puts the filled d bands of Ag and Au too high, so any transitions from them begin too low, in a true metal by some tenths of an eV.", "The lowest plasmon is taken as the first energy at which ε₁ rises through zero with an ε₂ under 2, or under 5 if that zero is sharp. The strongest peak of energy loss can lie far higher. Over 8 eV ε₁ often grazes zero, so the plasmon can be many eV wide, and another zero could have counted. Its energy hasn't been tested against measurement."], "caution": "The crystal's structure or ground state is in some doubt; see the notes after the results.", "structure": {"cell": {"a": 6.283}, "sites": [["Ag", "4a", 0, 0, 0], ["Au", "4b", 0.5, 0.5, 0.5], ["Zn", "8c", 0.25, 0.25, 0.25]], "relaxed_in": "r²SCAN", "starting_structure": "a measured one from the Crystallography Open Database"}, "values": {"unscreened_plasma_energy_of_free_electrons_eV": 9.3, "lowest_plasmon_eV": 11.54, "interband_onset_eV": null, "reflectance_percent": {"450 nm": 55, "550 nm": 50, "633 nm": 93, "650 nm": 94}, "permittivity_at_633_nm": {"ε1": -14, "ε2": 2.0}, "dip_in_reflectance": {"wavelength_nm": 530, "reflectance_percent": 48}, "interband_ε2": {"0.5 eV": 65, "0.75 eV": 16, "1 eV": 6.0, "1.25 eV": 3.0, "1.5 eV": 1.7, "2 eV": 0.91, "3 eV": 11, "5 eV": 3.3}, "plasmonic_quality_−ε1/ε2_at_633_nm": 7.0, "colour_CIELAB": {"L*": 84, "a*": 23, "b*": 8, "C*": 25}, "sunlight_absorbed_by_an_opaque_piece_percent": 17, "daylight_through_a_10_nm_film_percent": 51, "absorption_of_a_small_sphere_in_water_um2_per_um3": {"400 to 700 nm": 23, "700 to 1350 nm": 0.58}, "mean_interband_ε2_from_800_to_2500_nm": 13}, "ground_state": {"method": "r²SCAN", "program": "dft", "energy_above_hull_meV_per_atom": 0, "magnetic_order": "none"}, "notes_on_the_results": {"notes": ["The mean ε₁ first rises through zero at 6.74 eV, but with an ε₂ of 2.5 that is too damped to count as a plasmon. With such a loss a zero counts only if its width is under a fifth of its energy, and this one's is 3.36 eV. The lowest zero that is sharp, or has little loss, is the plasmon at 11.54 eV.", "Up to 8 eV, the mean ε₂ of the transitions between bands has local peaks of 73 at 0.4 eV and 11 at 2.7 eV. It is already over 1 at 0.3 eV, the lowest energy that is looked at, so no onset is given. But it falls under 1 higher up. Counting only energies below 5 eV, it stays there longest from 1.82 eV, and that stretch ends at 2.03 eV. A clear window, in which it stays under 1 just above the plasmon, is looked for only where the plasmon lies under 5 eV.", "Between 0.5 and 5 eV, a small sphere of it in water absorbs with its most prominent peak at 2.20 eV, where its cross-section for each volume is 49 μm² per μm³ and ε is −4.8 + 4.4i. By 5 eV that cross-section has risen further, to 147. The sphere's plasmon needs ε₁ near −3.5 and a small ε₂.", "The remaining notes are on the crystal's structure and ground state.", "Learned potentials relaxed some other structures of this formula and put them higher, and DFT didn't calculate them, so one may still be lower."]}, "run_times": {"this_property": ["r²SCAN single point with independent-particle optics (4 atoms, 1,024 k-points, 20 empty bands): 99 s on 4 vCPUs (AMD EPYC)."]}}